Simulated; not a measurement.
{"formula": "ZnS", "space_group": "R3m", "property": "point defect", "of": {"defect": "P on S's site", "site": ["S", "3a", 0, 0, 0.3166]}, "method": {"name": "r²SCAN supercell at one k-point, searched from several starting structures in PBEsol, corrected for its size, and set against HSE06's band edges", "program": "VASP 6.6.1, with our DFT code for the band edges and the permittivity, and pydefect 0.10.1 for the correction", "known_error": "Twenty-four acceptors' levels were 0.26 eV from measured ones on average, and mostly too deep, and localised holes were up to 0.8 eV too deep; formation energies were 0.5 eV off for Schottky and Frenkel pairs, nearly all in halides, and a like calculation of neutral oxygen vacancies was 0.8 eV off."}, "notes": ["The remaining notes are on the crystal's structure and ground state.", "The gap in r²SCAN is typically 20 to 30% too narrow, by our tests."], "caution": "Some of these results are doubtful; see the notes after them.", "structure": {"cell": {"a": 3.807, "c": 46.802}, "sites": [["Zn", "3a", 0, 0, 0], ["Zn", "3a", 0, 0, 0.1334], ["Zn", "3a", 0, 0, 0.2667], ["Zn", "3a", 0, 0, 0.4001], ["Zn", "3a", 0, 0, 0.5335], ["S", "3a", 0, 0, 0.0499], ["S", "3a", 0, 0, 0.1833], ["S", "3a", 0, 0, 0.3166], ["S", "3a", 0, 0, 0.45], ["S", "3a", 0, 0, 0.5834]], "relaxed_in": "r²SCAN", "starting_structure": "a measured one from the Crystallography Open Database"}, "values": {"host_band_gap_eV": 3.42, "stable_charges": [0, -1], "further_charges_may_be_stable": true, "transition_levels": [{"charges": "0/-1", "above_valence_band_eV": 1.07, "below_conduction_band_eV": 2.35, "kind": "hole localised at the defect"}], "formation_energy_with_fermi_level_at_valence_band_top_eV": {"0": 1.22, "-1": 2.3}, "formation_energy_with_fermi_level_in_mid_gap_eV": 0.59, "growth_for_these_energies": {"favours_the_defect": "most", "chemical_potentials_from_elements_at_0_K_eV": {"P": -0.4, "S": -1.76}, "in_equilibrium_with": ["solid ZnP₂ from the Materials Project", "solid Zn₃P₂ from the Materials Project"]}, "unpaired_electrons": {"0": 1, "-1": 0}}, "measured": ["Measured on ZnS (phase not stated): defect level above the valence band 550 meV (for P, acceptor)."], "ground_state": {"method": "r²SCAN", "program": "our DFT code", "energy_above_hull_meV_per_atom": 0, "magnetic_order": "none"}, "notes_on_the_results": {"notes": ["Charges from +1 to −1 were calculated, in a supercell of 70 atoms whose images lie 10.1 Å apart. There, at one k-point, VASP relaxed eight defect structures with PBEsol, and then, with r²SCAN, the best at each charge that the defect held. A relaxation stops, often at its first step in the second functional, once it is predicted to gain under 4 meV more in the first or 8 meV in the second, and that gain is counted. One that runs out of steps may have up to 50 meV left. The size correction (after Kumagai and Oba) uses a static permittivity of 8.3 to 8.7 by axis. Of three sites it is on the one that is lowest at a charge of −1, by 0.02 and 0.02 eV in PBEsol. Its other charges were started only there, and on another site its levels may differ. Of the five sites that S has, only three were calculated.", "Aligned by the mean electrostatic potential, HSE06's valence-band top lies 0.46 eV below r²SCAN's, and its conduction-band bottom 0.20 eV above r²SCAN's, whose gap is 2.77 eV with the supercell's settings. Unless it is said below, a deep level stays put while those edges move, so its depth changes by that edge's shift.", "At the level (0/−1) the hole is localised on a single P (one with 4 Zn neighbours). Its energy is taken from the orbital that it empties, in the distorted cell with that orbital filled, since r²SCAN would spread it out, and moves with the valence-band top from r²SCAN to HSE06. In our tests holes that spread this far over their neighbours came out 0.2 to 0.3 eV too deep in a cell of the usual size.", "At a charge of −1, it has 4 Zn at 2.27 Å, where S had 4 Zn at 2.33 Å. At a charge of +1, it has 4 Zn at 2.29 to 2.37 Å, where S had 4 Zn at 2.33 Å. At a charge of 0 the defect has the localised hole. 31% of its orbital is on one P, with 21% in all on two Zn and 16% in all on two S nearby. The P's 4 bonds to Zn, of 2.27 Å, lengthen by between 0.02 and 0.12 Å.", "The following capture's numbers are only for information, and aren't settled, since the carrier is loosely trapped, and in GaN such a one's emission came out 0.8 eV too low. At a charge of 0 the defect can capture an electron from the conduction-band bottom, which frees 2.35 eV. The atoms then move, by 2.2 amu^½ Å in mass-weighted distance, and give 0.38 eV to phonons, so the emission peaks at 1.97 eV. Of that relaxation, 0.11 eV is the correction for the cell's size, mostly for the ions' polarisation beyond it. The motion and its forces are only those within the cell. By the forces that set off that motion, the phonons' mean energy is 33 meV, and so the Huang–Rhys factor is 12. That makes the band 0.26 eV wide at half its height in the cold, and 0.35 eV at 300 K. The two states' parabolas cross 2.5 eV up, which is the classical barrier to capture without light. Any error in HSE06's gap passes into these energies.", "The energy at a charge of +1 turns on whether one of its orbitals shifts with a band edge from r²SCAN to HSE06, so neither that nor its levels are settled. Whether a charge more positive than 0 is stable isn't known, since that turns on an energy that this method can't give.", "These numbers aren't settled, and are only for information. With the Fermi level at the valence-band top, the formation energy came out at 1.06 eV at a charge of +1. Counted from the valence-band top, the runs put the level (+1/0) at 0.17 eV.", "With the Fermi level less than 1.12 eV below the conduction-band bottom its energy is below zero, so it would form until it had pushed the Fermi level back.", "Only the nearest neighbours are listed, so longer bonds may be left out. HSE06 often makes so wide a gap too narrow, by a few tenths of an eV or, in the widest, by over 2 eV, so levels may lie further from one edge or both than is given, and one just inside the true gap may be missed. The edges' error also passes into the formation energies of charged states, and of those with a shallow or localised carrier.", "Another form of this crystal is 2 meV per atom lower, so this one may be unstable to a distortion that this supercell can't hold."]}, "run_times": {"this_property": ["Our DFT code, r²SCAN single point (10 atoms, 64 k-points): 6 s on 4 vCPUs (Intel Xeon).", "Our DFT code, HSE06 single point (10 atoms, 64 k-points): 31 s on 16 vCPUs (Intel Xeon).", "Our DFT code, r²SCAN single point with band energies (10 atoms, 121 k-points, bands at 4 k-points): 17 s on 4 vCPUs (Intel Xeon).", "Our DFT code, r²SCAN DFPT Γ-point phonons, permittivity and Born charges with their ground state (10 atoms, 100 k-points, 240-point k-mesh for the field's response in a reduced basis): 8.2 min on 16 vCPUs (Intel Xeon).", "pydefect, finite-size charge corrections, 13 runs: 2 to 4 s each on 4 vCPUs (AMD EPYC), summing to 33 s.", "Its runs, timed or not, include those on the perfect crystal, and any on an element, but not those behind its hull of competing phases."]}}